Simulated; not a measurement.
{"formula": "Ag3HgF7", "space_group": "Cm", "property": "magnetic ground state among collinear orders", "method": {"name": "r²SCAN", "program": "dft", "known_error": "On insulators without a U in our tests, it told rightly whether a magnet has a net moment or is an antiferromagnet in 124 of 135, missed measured ordered moments by 0.4 μB on average, and gave an order to 9 of 22 that really have none. Its competing phases and elements may have used any of our builds. Put on one zero, their energies agreed within 0.13 meV per atom in nine of ten, but about one magnetic run in fifty ended in another state."}, "notes": ["The moments are spins alone, and a site's is that within a sphere whose radius is about 0.4 of its atom's shortest bond.", "A label such as Ag1 counts that element's sites, in the structure's order.", "The values with spin–orbit coupling rest on a further run, with no atom moved and the spins started along c. All the others leave it out."], "caution": "Some of these results are doubtful; see the notes after them.", "values": {"magnetic_order": "ferrimagnetic", "kind_of_order_is_decided_in_this_method": true, "net_moment_μB_per_formula_unit": 0.0, "site_moments_μB": {"Ag1": 0.5, "Ag2": -0.27, "F2": -0.11, "F3": -0.04, "F4": 0.06, "F5": 0.05}, "with_spin_orbit": {"sizes_of_spin_moments_μB": {"Ag": {"from": 0.27, "to": 0.49}}}, "without_it_on_the_same_k_points": {"sizes_of_spin_moments_μB": {"Ag": {"from": 0.27, "to": 0.5}}}, "list_of_orders": [{"order": "parallel spins", "energy_meV_per_magnetic_atom": 0}, {"order": "spins opposed in none of the Ag2–Ag2 pairs at 3.53 Å, half of the Ag1–Ag2 pairs at 3.72 Å, all at 3.92 Å and none of the Ag2–Ag2 pairs at 4.01 Å", "energy_meV_per_magnetic_atom": 2.1}, {"order": "spins opposed in none of the Ag2–Ag2 pairs at 3.53 Å, half of the Ag1–Ag2 pairs at 3.72 Å, none at 3.92 Å and none of the Ag2–Ag2 pairs at 4.01 Å", "energy_meV_per_magnetic_atom": 2.9}, {"order": "the ground state's order (spins opposed in none of the Ag2–Ag2 pairs at 3.53 Å, all of the Ag1–Ag2 pairs at 3.72 Å, all at 3.92 Å and none of the Ag2–Ag2 pairs at 4.01 Å)", "energy_meV_per_magnetic_atom": 3.4}, {"order": "spins opposed in all of the Ag2–Ag2 pairs at 3.53 Å, half of the Ag1–Ag2 pairs at 3.72 Å, half at 3.92 Å and all of the Ag2–Ag2 pairs at 4.01 Å", "energy_meV_per_magnetic_atom": 22}]}, "structure": {"cell": {"a": 8.324, "b": 7.543, "c": 6.554, "beta": 125.65}, "sites": [["Ag", "2a", 0, 0, 0], ["Ag", "4b", 0.013, 0.234, 0.51], ["Hg", "2a", 0.523, 0, -0.0046], ["F", "2a", 0.2227, 0, 0.8451], ["F", "2a", 0.5911, 0, 0.6684], ["F", "2a", 0.837, 0, 0.249], ["F", "4b", 0.1082, 0.214, 0.2563], ["F", "4b", 0.4056, 0.2884, 0.7454]], "relaxed_in": "r²SCAN", "starting_structure": "a calculated one from the Alexandria database"}, "ground_state": {"method": "r²SCAN", "program": "dft", "energy_above_hull_meV_per_atom": 45}, "notes_on_the_results": {"notes": ["By their coarse meshes of k-points, the list's energies can be several meV off.", "The crystal's relaxation moved far from the starting structure.", "Spins are parallel out to 3.53 Å, and opposed in all of the Ag1–Ag2 pairs at 3.72 Å and in all at 3.95 Å.", "This is the lowest state found from 18 collinear starts. The list's distances and energies, per Ag, are from rougher runs with fewer k-points, on the structure relaxed from parallel spins. With the two compared states relaxed and with the full k-points, this state lies 6.8 meV per Ag below parallel spins. The list leaves out further states, from +5.3 up.", "This order ends lower than in the list, after a relaxation that shifts atoms by up to 0.07 Å.", "Without a U, the gap in r²SCAN of a compound with moments on an open d shell can be several times too narrow."]}}